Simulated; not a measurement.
{"film": "amorphous In–Ga oxide (In:Ga = 1:1)", "defect": "one added H", "method": "Plane-wave PAW DFT in VASP 6.6.1, with the potentials In_d, Ga_d_GW, Zn, O and H, at 450 eV, in a periodic amorphous cell of about 72 metal atoms, made self-consistent at the one k-point (¼, ¼, ¼). Each run begins with a rough one in PBEsol, which in a charged cell gives a BRMIX warning, as it starts from neutral atoms. Every run is a single point at a structure that r²SCAN relaxed in our DFT code, in a cell that a learned potential had quenched. A defect's structure is a minimum from a search about one site. It needn't be the lowest there, nor its charge the stable one. The cell has one defect for about 100 O, and a uniform background cancels any charge. Its O are matched to the perfect film's by the least movement, which also names any vacant site, and a distance from the defect is from the nearest of that site and its H. r²SCAN and LAK are meta-GGAs, and HSE06 is a screened hybrid. A shift is a core electron's binding energy, as XPS sees it, less its element's mean in the perfect cell. An initial-state shift has no hole, and is that of the depth of r²SCAN's 1s level, for the metals too. A shift with the hole comes from the cost in total energy of taking an electron from one atom's O 1s, In 3d, Ga 2p or Zn 2p shell and out of the cell, while the valence electrons relax, without spin, and the atoms and the other core electrons are held. That cost less the 1s level's depth is set against its mean over eight O, or two atoms of that metal, drawn at random from the perfect cell, and the difference is added to the initial-state shift. A defect's cell is aligned with the perfect one on the levels of the half of the atoms that lie furthest from the defect. The atoms described are any hydroxyl's O, the nearest metal to any H on metal and, where electrons are trapped, the nearby metal or pair of metals whose spheres gain most s electrons in r²SCAN. Beside an H, those must also match the metals that hold the electrons in our DFT code. If that leaves no O or no metal, the most changed one is added, which is that within 4 Å whose 1s level the defect moves most, up or down. In, Ga and Zn count as bonded to O within 2.65, 2.35 and 2.5 Å, and to H within 2.45, 2.2 and 2.25, and H to O within 1.3.", "film's_making": "The film is modelled by 8 cubic, periodic and stoichiometric cells of 180 atoms, with no surface and no hydrogen of their own. A learned potential cooled each from a melt, at 10 K/ps from 1,900 to 700 K, at no pressure. r²SCAN relaxed the cells to zero pressure, though a cube keeps a shear stress of about 1 GPa, and aged them: it put a vacancy (neutral, and +2) or a proton at each O, or a hydride beside each metal atom, relaxed, undid that and relaxed again, and kept any form that was over 0.04 eV lower with no O–O or metal–metal bond. A wider search can still find lower ones. A sputtered or ALD film isn't made so, and its structure may differ.", "known_errors": "An initial-state shift can have the wrong sign beside a defect: in our first 450 or so defects, r²SCAN's hole added 0.4 to 1.0 eV at a hydroxyl, and took 0.3 to 1.0 eV from a metal with trapped electrons, 0.2 ± 0.1 from a hydride's metal and 0.1 ± 0.2 from an O beside a vacancy. Beside a charged defect that was alone, with no free carriers, the shifts would be roughly 0.2 eV higher for each positive charge and lower for each negative one, which can be 100% of them, and that isn't added. The few drawn atoms leave the zero of the shifts with a hole unsure by about 0.04 eV, or 8% of a shift of 0.5 eV. In five defects' cells, a cutoff of 600 eV or four k-points moved r²SCAN's shifts by at most 0.01 eV, or 2% of their mean size. Between gases, such shifts were within about 5% of those of PySCF with all electrons, though each metal had only two or three gases. No larger cell was tried, and no second code has repeated a film.", "lab_check": "Against hydroxyls' measured O 1s shifts in eight crystalline hydroxides and oxyhydroxides, r²SCAN's were 14% (0.16 eV) off on average, mostly too small, which passes our bar of 25%. LAK's and HSE06's were 12% off. In amorphous InGaZnO₄, ZnGa₂O₄ and ZnAl₂O₄, seven separations of O 1s from a metal's line, less the same in that metal's own oxide, were 92% (0.23 eV) off in r²SCAN, which misses that bar, though the sources themselves scatter by 0.1 to 0.3 eV. The shifts of metal–metal bonds in GaSe and InSe had the right sign and were 33% too small, but are too few for a test. No shift at a vacancy or a hydride was checked.", "series": "XPS shifts: added H atoms in amorphous In–Ga oxide (In:Ga = 1:1)", "cell": {"name": "cell 3, site 111", "atoms_with_no_defect": "In36 Ga36 O108", "side_Å": 13.2, "film's_density_g/cm³": 6.02}, "charge": "−1", "hydrogen_is": "H on metal", "atoms_within_4_Å_of_the_defect_or_described_below,_by_their_numbers_in_this_cell,_xyz_in_Å": "H 180: 0.00 0.00 0.00; Ga 66: -0.95 0.14 1.28; In 31: 1.58 0.01 -1.09; O 170: 0.44 -1.81 -1.46; O 111: -0.88 2.00 1.23; O 79: -2.34 -0.78 0.49; O 132: 1.36 2.03 -0.59; Ga 54: -0.45 2.59 -0.47; O 167: 2.25 -1.28 0.67; O 83: -0.14 -0.66 2.70; In 18: -1.69 -2.16 -1.08; Ga 42: 1.29 -2.72 -0.10; O 174: -1.65 1.98 -1.72; O 106: 0.62 0.68 -3.12; O 102: 0.64 -3.35 1.44; O 113: 3.13 -1.10 -1.92; O 171: -1.90 -1.60 -3.04; Ga 44: 2.49 3.06 0.51", "about_this_form": ["This form came from a search for H on metal, which usually isn't the lowest at this charge: in r²SCAN a hydroxyl beside a metal–metal bond is often lower."], "atoms": [{"line": "O 1s of atom 132", "is": "the most changed O within 4 Å", "neighbours_(and_how_many_O_each_metal_has)": "Ga at 1.88 Å (4 O), Ga at 1.90 Å (4 O), In at 2.09 Å (5 O)", "from_the_defect_Å": 2.52, "in_the_perfect_film": "Ga at 1.89 Å (4 O), Ga at 1.90 Å (4 O), In at 2.03 Å (5 O)", "moved_from_there_Å": 0.15, "initial-state_shift_in_r²SCAN_eV": 0.18, "of_which_the_change_from_the_perfect_film_eV": -0.28, "shift_with_the_hole_eV": {"r²SCAN": 0.22, "LAK": 0.22, "HSE06": 0.22}}, {"line": "Ga 2p of atom 66", "is": "the nearest metal to an H on metal", "neighbours": "O at 1.82, 1.85 and 1.86 Å; H at 1.60 Å; nearest metal Ga at 3.05 Å", "from_the_defect_Å": 1.6, "in_the_perfect_film": "O at 1.81, 1.82, 1.84 and 1.97 Å; nearest metal Ga at 2.84 Å", "moved_from_there_Å": 0.58, "initial-state_shift_in_r²SCAN_eV": -0.02, "of_which_the_change_from_the_perfect_film_eV": -0.26, "shift_with_the_hole_eV": {"r²SCAN": -0.15, "LAK": -0.17, "HSE06": -0.15}}], "other_atoms_within_4_Å": {"columns": "the atom (and its neighbours), its distance from the defect in Å, its initial-state shift in r²SCAN, and the change in that from the perfect film, in eV", "rows": ["In 31 (5 O and 1 H, was 5 O) 1.92 0.21 -0.12", "O 170 (In2Ga) 2.37 -0.04 -0.18", "O 111 (InGa2) 2.51 -0.06 -0.16", "O 79 (InGa2) 2.51 -0.07 -0.21", "Ga 54 (4 O) 2.67 -0.05 -0.07", "O 167 (InGa2) 2.67 0.04 0.02", "O 83 (InGa2) 2.78 -0.29 -0.09", "In 18 (5 O) 2.95 -0.06 0.08", "Ga 42 (4 O) 3.02 0.02 0.05", "O 174 (In2Ga) 3.10 -0.01 -0.06", "O 106 (In3Ga) 3.26 0.48 0.03", "O 102 (InGa2) 3.70 -0.16 0.12", "O 113 (In2Ga) 3.83 -0.38 -0.19", "O 171 (In2Ga) 3.92 0.15 -0.04", "Ga 44 (4 O) 3.98 -0.01 -0.08"]}, "initial-state_shifts_in_r²SCAN_of_the_cell's_108_O": {"mean_change_from_the_perfect_film_of_the_11_within_4_Å_eV": -0.09, "greatest_eV": {"here": 0.75, "at_the_same_sites_in_the_perfect_film": 0.81}, "number_over_+0.8_eV": {"here": 0, "at_the_same_sites_in_the_perfect_film": 1}}, "rough_addition_to_the_shifts_beside_the_defect_if_it_were_alone,_with_no_background_or_free_carriers,_as_a_point_charge_in_the_film's_calculated_static_permittivity_eV": -0.2, "mean_seconds_for_one_hole_on_16_vCPUs,_with_the_last_two_starting_from_r²SCAN's_orbitals": {"the start in PBEsol": 286, "r²SCAN": 457, "LAK": 768, "HSE06": 3686}, "run_times": ["r²SCAN ground state, with core levels and field gradients, in VASP, 2 runs (180 to 181 atoms): 501 to 814 s each on 16 vCPUs (AMD EPYC, Intel Xeon).", "single points with a core hole in r²SCAN, then LAK, then HSE06, in VASP, 2 runs (181 atoms): 4,889 to 5,508 s each on 16 vCPUs (AMD EPYC).", "LAK ground state, with core levels and field gradients, in VASP (181 atoms): 1,038 s on 16 vCPUs (AMD EPYC).", "HSE06 ground state, with core levels and field gradients, in VASP (181 atoms): 3,915 s on 16 vCPUs (AMD EPYC)."]}